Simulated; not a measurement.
{"formula": "Sr2Pt3AuSi4", "space_group": "P-4m2", "property": "electric field gradients and quadrupole couplings", "method": {"name": "r²SCAN", "program": "dft", "known_error": "These runs use's own PAW data, which differ from the ground state's."}, "notes": ["The gradients are for atoms at rest. Vzz is the tensor's principal value of largest size. A coupling is the size of eQVzz/h, for the isotope's tabulated quadrupole moment Q (Stone, IAEA, INDC(NDS)-0833, 2021). A site's number counts its element's sites in the structure's order.", "Spin–orbit coupling is left out, which can move the gradients at and beside Pt and Au. In our tests it moved some heavy elements' by next to nothing, and Bi's in Bi₂Se₃ by over half."], "values": {"sites": {"Sr": {"Vzz_1e21_V_per_m2": 1.94, "asymmetry": 0.4, "isotope": "87Sr", "quadrupole_coupling_size_MHz": 14.3, "highest_NQR_line_MHz": 2.35}, "Pt1": {"Vzz_1e21_V_per_m2": 3.31, "asymmetry": 0.0}, "Pt2": {"Vzz_1e21_V_per_m2": -0.94, "asymmetry": 0.38}, "Au": {"Vzz_1e21_V_per_m2": 5.04, "asymmetry": 0.0, "Vzz_axis": "along c", "isotope": "197Au", "quadrupole_coupling_size_MHz": 66.7, "highest_NQR_line_MHz": 33.3}, "Si1": {"Vzz_1e21_V_per_m2": -2.76, "asymmetry": 0.0}, "Si2": {"Vzz_1e21_V_per_m2": -2.81, "asymmetry": 0.0}, "Si3": {"Vzz_1e21_V_per_m2": 0.58, "asymmetry": 0.09}}}, "structure": {"cell": {"a": 4.336, "c": 9.931}, "sites": [["Sr", "2g", 0, 0.5, 0.2552], ["Pt", "1a", 0, 0, 0], ["Pt", "2g", 0, 0.5, 0.619], ["Au", "1b", 0.5, 0.5, 0], ["Si", "1c", 0.5, 0.5, 0.5], ["Si", "1d", 0, 0, 0.5], ["Si", "2g", 0, 0.5, 0.8671]], "relaxed_in": "r²SCAN", "starting_structure": "a calculated one from the Alexandria database"}, "ground_state": {"method": "r²SCAN", "program": "dft", "energy_above_hull_meV_per_atom": 21, "magnetic_order": "none"}, "notes_on_the_results": {"notes": ["By Löwdin's projections in the DFT code, Au's d orbitals hold 9.54 electrons, and dxy + dx²−y² − (dxz + dyz)/2 − dz² is 0.00, with z along the axis of Vzz. These counts move charge from anions to cations, so they compare only between sites with like neighbours, and to about 0.03 electron. A positive imbalance makes Vzz more positive, but uneven p orbitals, which aren't counted, often outweigh it.", "The gradient at Pt1 and Pt2 is what is left of large parts that cancel.", "The gradient at Au is less sure than the known error says. Those of linear gold(I) were 11 to 38% too small, and those of square-planar gold(III) up to 1.9 mm/s off, most of all where the measured one is near zero.", "At Sr, Pt1, Pt2, Si1, Si2 and Si3, a coarser mesh of k-points may change the gradient by up to a quarter, or by 0.04 × 10²¹ V/m² where it is small.", "We haven't compared a gradient at Pt1 and Pt2 with measurement, so the known error doesn't cover it."]}, "run_times": {"this_property": ["r²SCAN single point with electric field gradients (10 atoms, 2,250 k-points): 2.1 min on 4 vCPUs (Intel Xeon).", "r²SCAN single point with electric field gradients on a coarser k-mesh as a check (10 atoms, 968 k-points): 38 s on 4 vCPUs (Intel Xeon).", "r²SCAN single point (10 atoms, 486 k-points): 29 s on 4 vCPUs (AMD EPYC).", "Together these used 13 vCPU-minutes."]}}